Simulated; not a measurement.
{"reaction": "Ni(CO)3(SMe2) → Ni(CO)3 + Me2S", "what": "Loss of SMe2 from tricarbonyl(dimethyl sulfide)nickel as a neutral molecule, in the gas", "ligands": {"CO": "carbonyl", "SMe2": "dimethyl sulfide"}, "about": "Each species is calculated as one uncharged molecule in vacuum, in its lowest form found, whatever its form in a real solid, liquid or vapour. Molecules are chosen to fill series, and some have never been made.", "series": ["Loss of L from Ni(CO)3L as a neutral molecule, in the gas"], "method": {"program": "The DFT code, in Gaussian basis sets, with all electrons and scalar relativity (X2C).", "structures": "Shapes, conformers and spins were searched with the learned potential OrbMol-v2. The lowest few of each spin were then relaxed in PBE0-D3(BJ), which also gave the harmonic vibrations. That used x2c-TZVPPall on C and H, and the energies' basis on other atoms.", "energies": "Single points on those structures, each with a search for lower electronic states, in x2c-TZVPPall (quadruple zeta from K on) with added diffuse functions, and with no counterpoise correction. Open shells are unrestricted, and so is a singlet where that lowers it. Each species has the spin that is lowest in ωB97M-V, which is the main method. ωB97M(2) is a double hybrid.", "CCSD(T)": "On restricted Hartree–Fock orbitals, in x2c-TZVPPall, plus MP2's change on going to x2c-QZVPPall with added diffuse functions. Hf to Hg instead have cc-pwCVTZ-PP and cc-pwCVQZ-PP, with core potentials. The valence is correlated, with any shells just under it, and the rest is frozen. It isn't extrapolated to a complete basis.", "thermal_terms": "An ideal gas at 1 bar, of rigid rotors with PBE0-D3(BJ)'s unscaled harmonic vibrations. The entropy of modes under about 100 cm⁻¹ is damped by Grimme's formula. Only one conformer counts, so entropies and free energies of floppy molecules are rough. All the methods share these terms, and the spin–orbit shift.", "charges_and_bond_orders": "Intrinsic charges and spin populations come from the DFT code's own form of intrinsic atomic orbitals, and bond orders are Wiberg–Mayer indices in similar orbitals.", "spin_orbit_coupling": "Only degenerate radicals' first-order lowering is counted, from their PBE0 orbitals, or for a free atom from the DFT code's built-in PBE atom."}, "check_against_measurements": "On 25 measured binding enthalpies of neutral ligands (mostly CO on transition metals, and amines and ethers on group 13), ωB97M-V is off by a mean of 13 kJ/mol (12%), and misses the marks that were set beforehand. Its changes between like molecules are 52% off, and 23 of the 27 clear ones have the right sign. The other methods' mean errors are PBE0-D3(BJ) 14% (a miss), r²SCAN-D4 17% (a miss), ωB97M(2) 27% (a miss), CCSD(T) 9.9% on 18. CCSD(T)'s leaves out 2 cases with a free Cu atom or opposed spins, withheld by a rule made after this check showed that such values can be far off.", "check_of_the_search": "Of 139 random reactions that were searched again, with 2.5 times the effort and other random starts, 0 of 263 species and 2 of 32 saddles came out over 4 kJ/mol lower. The largest fall in a barrier was 41 kJ/mol (13%). The reaction enthalpies moved by a mean of 0.1 kJ/mol (0.04%). That leaves out 1 whose repeat hadn't ended.", "products_less_reactants": {"enthalpy_at_298_K_kJ_per_mol": {"ωB97M-V": 71.2, "PBE0-D3(BJ)": 81.9, "r²SCAN-D4": 99.4, "ωB97M(2)": 123.8, "CCSD(T)": 94.5}, "agreement": "The 5 values agree on its sign. They span 53 kJ/mol, or 74% of ωB97M-V's.", "its_parts_kJ_per_mol": {"ωB97M-V electronic energy": 77.7, "spin–orbit shift": 0.0, "PBE0-D3(BJ) zero-point energy": -6.1, "heating to 298 K": -0.3}, "PBE0-D3(BJ)_entropy_at_298_K_J_per_mol_K": 155, "ωB97M-V_Gibbs_energy_at_1_bar_kJ_per_mol": {"298 K": 25, "500 K": -9, "700 K": -42}, "D3(BJ)_dispersion's_part_of_PBE0's_value_kJ_per_mol": 18.7}, "the_broken_bond_in_PBE0-D3(BJ)": {"ligand": "SMe2", "distances_Å": {"Ni–S": 2.28}, "bond_order": 0.2, "relaxed_force_constant_N_per_m": 87, "ligand's_intrinsic_charge_e": 0.15, "ligand's_Bader_charge_e": 0.14, "electronic_energy_to_part_the_unrelaxed_fragments_kJ_per_mol": 115, "their_relaxation_afterwards_kJ_per_mol": {"the rest": -27, "the ligand": 0}}, "repeat_with_ωB97M-V's_structures": {"reaction": {"enthalpy_at_298_K_kJ_per_mol": {"ωB97M-V": 71.7, "PBE0-D3(BJ)": 81.9, "r²SCAN-D4": 99.2, "ωB97M(2)": 123.9}, "change_from_the_first_kJ_per_mol": {"ωB97M-V electronic energy": 0.2, "zero-point energy": 0.4}}}, "ceilings_on_the_rate": {"method": "A rough ceiling, as no path was searched: the equilibrium constant, times the rate at which the two products would rejoin if every collision of hard spheres 5 Å across did so, and at most kT/h. A barrier to rejoining, a change of spin or the need to line up makes the real rate lower, perhaps by powers of ten. It's the forward rate alone, in the high-pressure limit, so a small molecule at a reactor's pressure can be far slower, and a surface far faster. The rates aren't checked against measurements, and an error of 10 kJ/mol changes one 8-fold at 300 °C. The methods share their entropies, whose error can be tenfold too, and isn't in the spread.", "200 °C": {"log10_of_the_rate_per_s": {"ωB97M-V": 10.2, "PBE0-D3(BJ)": 9.1, "r²SCAN-D4": 7.1, "ωB97M(2)": 4.4, "CCSD(T)": 7.7}, "spread_across_methods_in_powers_of_ten": 5.8, "in_ωB97M-V": {"set_by": "the products' parting", "ΔH_kJ_per_mol": 69, "log10_of_the_prefactor_of_exp(−ΔH/RT)_per_s": 17.8}}, "300 °C": {"log10_of_the_rate_per_s": {"ωB97M-V": 11.6, "PBE0-D3(BJ)": 10.6, "r²SCAN-D4": 9.0, "ωB97M(2)": 6.8, "CCSD(T)": 9.5}, "spread_across_methods_in_powers_of_ten": 4.8, "in_ωB97M-V": {"set_by": "the products' parting", "ΔH_kJ_per_mol": 67, "log10_of_the_prefactor_of_exp(−ΔH/RT)_per_s": 17.8}}, "400 °C": {"log10_of_the_rate_per_s": {"ωB97M-V": 12.6, "PBE0-D3(BJ)": 11.8, "r²SCAN-D4": 10.4, "ωB97M(2)": 8.5, "CCSD(T)": 10.8}, "spread_across_methods_in_powers_of_ten": 4.1, "in_ωB97M-V": {"set_by": "the products' parting", "ΔH_kJ_per_mol": 66, "log10_of_the_prefactor_of_exp(−ΔH/RT)_per_s": 17.7}}}, "species": [{"species": "Ni(CO)3(SMe2)", "name": "tricarbonyl(dimethyl sulfide)nickel", "formula": "C5H6NiO3S", "spin": "singlet", "starts_relaxed": {"by the learned potential": 24, "by DFT, until clearly higher": 3}, "in_PBE0-D3(BJ)": {"bonds_to_the_centre": [{"ligand": "CO", "count": 3, "distances_Å": {"Ni–C": 1.782}, "bond_order": 0.69, "relaxed_force_constant_N_per_m": 248, "ligand's_intrinsic_charge_e": -0.24}, {"ligand": "SMe2", "count": 1, "distances_Å": {"Ni–S": 2.28}, "bond_order": 0.2, "relaxed_force_constant_N_per_m": 87, "ligand's_intrinsic_charge_e": 0.15}], "angles_degrees": {"C–Ni–C": [112, 113], "C–Ni–S": [105, 106]}, "centre's_charge_e": {"intrinsic": 0.58, "Bader": 0.44}, "dipole_moment_D": 4.17, "highest_filled_level_eV": -6.49, "orbital_gap_eV": 5.43, "zero_point_energy_kJ_per_mol": 267.1, "entropy_at_298_K_J_per_mol_K": 485, "strongest_harmonic_infrared_bands_[cm⁻¹,km/mol]": [[483, 105], [1463, 29], [2102, 2288], [2170, 267], [3056, 34]], "atoms_Å": "Ni 0.000 0.000 0.000; C -0.741 -0.832 1.390; O -1.205 -1.338 2.298; C -0.918 1.446 -0.491; O -1.492 2.386 -0.777; C 1.742 0.305 0.205; O 2.859 0.493 0.329; C 0.947 -2.828 -1.379; S -0.147 -1.453 -1.750; C 0.763 -0.717 -3.112; H 0.521 -3.354 -0.527; H 1.941 -2.467 -1.116; H 1.000 -3.503 -2.233; H 1.764 -0.426 -2.793; H 0.818 -1.418 -3.946; H 0.214 0.171 -3.421"}}, {"species": "Ni(CO)3", "name": "tricarbonylnickel", "formula": "C3NiO3", "spin": "singlet", "starts_relaxed": {"by the learned potential": 16, "by DFT, until clearly higher": 3}, "in_PBE0-D3(BJ)": {"bonds_to_the_centre": [{"ligand": "CO", "count": 3, "distances_Å": {"Ni–C": 1.783}, "bond_order": 0.69, "relaxed_force_constant_N_per_m": 247, "ligand's_intrinsic_charge_e": -0.16}], "angles_degrees": {"C–Ni–C": [120]}, "centre's_charge_e": {"intrinsic": 0.48, "Bader": 0.46}, "dipole_moment_D": 0.0, "highest_filled_level_eV": -7.44, "orbital_gap_eV": 4.66, "zero_point_energy_kJ_per_mol": 62.2, "entropy_at_298_K_J_per_mol_K": 357, "strongest_harmonic_infrared_bands_[cm⁻¹,km/mol]": [[485, 182], [516, 21], [2128, 2682]], "atoms_Å": "Ni 0.000 0.000 0.000; C 0.819 -1.039 -1.196; O 1.339 -1.700 -1.957; C 0.043 1.773 -0.182; O 0.070 2.902 -0.297; C -0.860 -0.735 1.378; O -1.407 -1.203 2.255"}}, {"species": "Me2S", "name": "dimethyl sulfide", "formula": "C2H6S", "smiles": "CSC", "spin": "singlet"}], "run_times": ["search over shapes, conformers and spins, with the learned potential OrbMol-v2, 3 runs (7 to 16 atoms): 14 to 64 s each on 4 vCPUs (AMD EPYC, Intel Xeon).", "PBE0-D3(BJ) relaxations and vibrations, in the DFT code (16 atoms): 628 s on 8 vCPUs (AMD EPYC).", "single points in four functionals, with PBE0's charges and bond orders, in the DFT code, 2 runs (16 atoms): 197 to 236 s each on 8 vCPUs (Intel Xeon).", "PBE0-D3(BJ) relaxations and vibrations, in the DFT code, 2 runs (7 to 9 atoms): 12 to 258 s each on 4 vCPUs (AMD EPYC).", "single points in four functionals, with PBE0's charges and bond orders, in the DFT code, 4 runs (7 to 9 atoms): 29 to 88 s each on 4 vCPUs (AMD EPYC, Intel Xeon).", "CCSD(T) in a triple-zeta basis, and MP2 in a quadruple-zeta one, in the DFT code (16 atoms): 981 s on 16 vCPUs (AMD EPYC).", "CCSD(T) in a triple-zeta basis, and MP2 in a quadruple-zeta one, in the DFT code, 2 runs (7 to 9 atoms): 10 to 88 s each on 8 vCPUs (AMD EPYC).", "PBE0-D3(BJ) single points of the two unrelaxed fragments, in the DFT code (7 atoms): 14 s on 4 vCPUs (AMD EPYC).", "ωB97M-V relaxation and vibrations, in the DFT code (16 atoms): 218 s on 16 vCPUs (Intel Xeon).", "ωB97M-V relaxation and vibrations, in the DFT code (7 atoms): 781 s on 8 vCPUs (Intel Xeon).", "ωB97M-V relaxation and vibrations, in the DFT code (9 atoms): 134 s on 4 vCPUs (Intel Xeon)."]}